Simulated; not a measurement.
{"formula": "TlCoVCl6", "space_group": "C2", "property": "relaxed structure and formation energy", "method": {"name": "r²SCAN+U+rVV10 (U = 2.3 eV on Co and 1 eV on V)", "program": "our DFT code", "known_error": "On oxides and halides with a U in our tests, it missed measured formation enthalpies by 0.03 eV per atom and volumes by 2% on average. Its competing phases and elements may have used any of our builds. Put on one zero, their energies agreed within 0.13 meV per atom in nine of ten, but about one magnetic run in fifty ended in another state."}, "notes": ["A learned potential took the relaxation's first steps, and DFT finished it. No distortion of lower symmetry was looked for, except any that an order of spins or orbitals brings, so the crystal may be unstable against one.", "The values with spin–orbit coupling rest on a further run, with no atom moved and the spins started along c. All the others leave it out. In our tests on six compounds, our DFT code and VASP differed by 0.01 eV per atom on average in the coupling's effect on the formation energy.", "The hull is built from a list of measured and predicted phases of these elements, in the same method. Most of those were relaxed by a learned potential and then loosely by DFT, which in a few left the potential's cell as it was.", "The energies of the metals with a U, and of O₂, F₂ and Cl₂, each have a shift that is fitted to measured formation enthalpies.", "A label such as Cl1 counts that element's sites, in the structure's order.", "The formation energy is relative to hcp Tl, Co's fitted energy, V's fitted energy and Cl₂'s fitted energy.", "Our list of phases has no other structure of this formula, so none was compared.", "Its gap is called direct or indirect in the zone of the magnetic cell, which is twice as large as the crystal's primitive cell and folds its bands.", "In our tests on five chlorides and bromides, the gap in r²SCAN with a U was up to 1.5 eV too narrow.", "r²SCAN+U+rVV10 can choose the wrong magnetic order, or give one to a crystal that really has none.", "With a U, an order of the d orbitals can distort a crystal far more than it really does."], "caution": "Some of these results are doubtful; see the notes after them.", "structure": {"cell": {"a": 6.291, "b": 10.858, "c": 6.94, "beta": 90.89}, "sites": [["Tl", "2a", 0, 0, 0], ["Co", "2b", 0, 0.669, 0.5], ["V", "2b", 0, 0.3331, 0.5], ["Cl", "4c", 0.1199, 0.4988, 0.703], ["Cl", "4c", 0.1823, 0.1903, 0.7008], ["Cl", "4c", 0.1894, 0.8184, 0.6975]], "relaxed_in": "r²SCAN+U+rVV10 (U = 2.3 eV on Co and 1 eV on V)", "before_relaxation": {"source": "a calculated one from the Alexandria database", "space_group": "P312", "cell": {"a": 6.325, "c": 7.125}, "sites": [["Tl", "1a", 0, 0, 0], ["Co", "1d", "1/3", "2/3", 0.5], ["V", "1f", "2/3", "1/3", 0.5], ["Cl", "6l", 0.3782, 0.006, 0.6928]]}}, "values": {"formation_energy_eV_per_atom": -1.261, "energy_above_hull_meV_per_atom": 35, "band_gap_eV": 1.5, "gap_is_direct": true, "least_direct_gap_eV": 1.5, "density_g_per_cm3": 3.69, "volume_Å3_per_atom": 26.33, "magnetic_order": "antiferromagnetic", "kind_of_order_is_decided_in_this_method": false, "net_moment_μB_per_formula_unit": 0.0, "formation_energy_with_spin_orbit_eV_per_atom": -1.24, "band_gap_with_spin_orbit_eV": 1.49, "dimensions_of_bonding": 3, "is_polar": true, "nearest_neighbours_Å": {"V–Cl": 2.37, "Co–Cl": 2.42, "Tl–Cl": 3.13}, "neighbours": {"Tl": "6 Cl (4 at 3.13 and 2 at 3.16 Å) [TlCl₆ octahedron, angles 80 to 102°]", "Co": "6 Cl (2 at 2.42, 2 at 2.44 and 2 at 2.46 Å) [CoCl₆ octahedron, angles 81 to 99°]", "V": "6 Cl (2 at 2.37, 2 at 2.40 and 2 at 2.41 Å) [VCl₆ octahedron, angles 83 to 98°]", "Cl1": "1 V at 2.40 Å, 1 Co at 2.44 Å (V–Cl–Co 98°) and 1 Tl at 3.13 Å", "Cl2": "1 V at 2.37 Å, 1 Co at 2.46 Å (V–Cl–Co 97°) and 1 Tl at 3.16 Å", "Cl3": "1 V at 2.41 Å, 1 Co at 2.42 Å (V–Cl–Co 97°) and 1 Tl at 3.13 Å"}, "shortest_distances_of_other_pairs_Å": {"Co–V": 3.61}, "lowest_mixture_of_other_formulas": [{"formula": "Tl3V2Cl9", "space_group": "P6_3/mmc", "share_of_atoms": 0.518, "formation_energy_eV_per_atom": -1.391, "structure_is_by_analogy": true}, {"formula": "CoCl2", "space_group": "R-3m", "share_of_atoms": 0.333, "formation_energy_eV_per_atom": -1.06, "structure_is_from": "the Materials Project"}, {"formula": "VCl3", "space_group": "P-1", "share_of_atoms": 0.148, "formation_energy_eV_per_atom": -1.498, "structure_is_from": "the Materials Project"}], "energy_above_that_mixture_meV_per_atom": 35}, "notes_on_the_results": {"notes": ["The crystal's relaxation began in space group P312 with 9 atoms in the primitive cell, and didn't keep that symmetry.", "Through its 6 Cl, Tl shares corners with 6 Co and 6 V. Through its 6 Cl, Co shares edges with 3 V, and corners with 6 Tl. Through its 6 Cl, V shares edges with 3 Co, and corners with 6 Tl.", "The magnetic order is undecided, since the lowest states are too close to rank with confidence.", "The gap depends on the order: in r²SCAN+U+rVV10 and on the same k-points, another state, with a net moment of 1.0 μB per formula unit, has a gap that is 0.18 eV narrower.", "Occupations of the d shells' natural orbitals, out of 1 for each spin, with U = 2.3 eV on Co and 1 eV on V: Co, majority 1.00 × 5 and minority 0.99 × 2, 0.14, 0.13, 0.04; V, majority 0.99 × 2, 0.30, 0.27, 0.15 and minority 0.23, 0.22, 0.09, 0.07, 0.06.", "The electrons with a U may settle in several states, and this is the lowest that a search found in this cell. The orbitals with a U have less symmetry than the starting structure, and the atoms were free to follow."]}, "run_times": {"relaxation_and_ground_state": ["The learned potential PET-OMat, first guess at the structure, which DFT may not use (9 atoms): 10 s on 4 vCPUs (Intel Xeon).", "Our DFT code, r²SCAN+U+rVV10 single point (9 atoms, 4×4×4 k-mesh, spin-polarised): 63 s on 4 vCPUs (Intel Xeon).", "Our DFT code, r²SCAN+U+rVV10 search for the lowest filling of the orbitals, 3 runs (spin-polarised, light settings): from 52 s (18 atoms, 9 k-points) to 5.1 min (9 atoms, 12 k-points) on 4 vCPUs (Intel Xeon), summing to 11 min.", "Our DFT code, r²SCAN+U+rVV10 single point, 16 runs: from 12 s (9 atoms, 45 k-points, light settings) to 74 s (9 atoms, 4×4×4 k-mesh, spin-polarised) on 4 vCPUs (Intel Xeon), summing to 6.9 min.", "Our DFT code, r²SCAN+U+rVV10 single point, 10 runs (18 atoms, spin-polarised, light settings): from 4 s to 19 s (both of those: 24 k-points) on 16 vCPUs, summing to 1.9 min.", "Our DFT code, r²SCAN+U+rVV10 relaxation, 7 runs (spin-polarised): from 19 s (9 atoms, 45 k-points, 3 steps) to 1.7 min (18 atoms, 96 k-points, 4 steps) on 16 vCPUs (Intel Xeon), summing to 5.2 min.", "Our DFT code, r²SCAN+U+rVV10 single point with band energies, 3 runs (18 atoms, spin-polarised): from 13 s (18 k-points, bands at 10 k-points) to 44 s (96 k-points, bands at 67 k-points) on 16 vCPUs (Intel Xeon), summing to 73 s.", "Our DFT code, r²SCAN+U+rVV10+SOC single point with band energies (18 atoms, 18 k-points, bands at 10 k-points): 31 s on 16 vCPUs (Intel Xeon).", "Together these used 3.6 vCPU-hours."]}}